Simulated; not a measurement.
{"formula": "Cs3WF6", "space_group": "P4/mnc", "property": "refractive index and optical absorption", "method": {"name": "r²SCAN+U by independent particles, moved to HSE06's gap, without excitons, local fields, phonons or spin–orbit coupling", "program": "dft", "known_error": "We have no test on magnets, and in our tests on 54 other crystals with direct gaps over 1.2 eV, it missed the refractive index measured below the gap by 3% on average."}, "notes": ["In a magnet one shift for all transitions is crude, and those within an ion's own shell, which colour many such crystals, are missing. If p, d or f levels of W form a band edge, spin–orbit coupling mixes them, which can brighten a weak or forbidden transition, though not one that parity forbids, and can shrink the spread between polarisations.", "Spin–orbit coupling, which is left out, may change the gap and this spectrum.", "The onsets share the error of HSE06's gap. In our one test on a magnet of a 4d or 5d metal HSE06's gap was about 2 eV wider than the measured one, and in 44 magnetic insulators of 3d metals it missed by 0.7 eV on average.", "The remaining notes are on the crystal's structure and ground state.", "The gap in r²SCAN+U may be too narrow, but a U on Mo or W can also open a gap in a crystal that is really a metal.", "The magnetic orders were compared without spin–orbit coupling, which is strong on W, and can change which is lowest.", "r²SCAN+U can choose the wrong magnetic order, or give one to a crystal that really has none."], "caution": "The crystal's structure or ground state is in some doubt; see the notes after the results.", "structure": {"cell": {"a": 6.723, "c": 9.898}, "sites": [["Cs", "2a", 0, 0, 0], ["Cs", "4d", 0, 0.5, 0.25], ["W", "2b", 0, 0, 0.5], ["F", "4e", 0, 0, 0.289], ["F", "8h", 0.2225, 0.363, 0]], "relaxed_in": "r²SCAN+U (U = 3 eV on W)", "starting_structure": "a calculated one from the Alexandria database"}, "values": {"refractive_index_at_long_wavelengths": 1.57, "electronic_permittivity": 2.46, "refractive_index_at_589_nm": 1.58, "refractive_index_at_589_nm_by_polarisation": {"across c": 1.58, "along c": 1.59}, "birefringence_at_long_wavelengths": 0.005, "birefringence_at_589_nm": 0.005, "abbe_number": null, "onset_of_direct_absorption_at_1_per_μm_eV": 4.7, "onset_above_band_gap_eV": 2.09, "onset_of_direct_absorption_at_10_per_μm_eV": 8.0, "direct_absorption_at_589_nm_per_μm": 0, "efficiency_of_an_ideal_solar_cell_0.5_μm_thick_by_direct_absorption_percent": 0.1}, "ground_state": {"method": "r²SCAN+U", "program": "dft", "energy_above_hull_meV_per_atom": 11, "magnetic_order": "ferromagnetic", "kind_of_order_is_decided_in_this_method": false}, "notes_on_the_results": {"notes": ["Every transition is moved down by 0.38 eV, which makes the least direct gap 2.65 eV, as in HSE06. The band gap in HSE06 is 2.61 eV, and without phonons nothing is absorbed between the two.", "The transition across r²SCAN+U's least direct gap, at Γ, is forbidden or nearly so: its Kane energy 2|p|²/m is under 0.01 eV. No transition at that point up to 3.0 eV higher has a mean Kane energy of 1 eV.", "Direct absorption that is under 1 per μm, but can still matter in a thick piece, begins at the least direct gap of 2.65 eV.", "Some polarisation reaches 1 per μm at 4.54 eV, and at 4.76 eV all of them do, a spread of 0.21 eV. By axis, it is first reached at 4.76 eV across c and 4.54 eV along c. In between, the strongest absorption falls back to 1.0 per μm, at 4.62 eV.", "Up to 10 eV, the mean ε₂, smoothed by 0.1 eV, has a peak of 2.7 at 9.3 eV.", "The mean index rises by 0.0105 from 656 to 486 nm, for an Abbe number of 55.4, which doesn't count, since the crystal absorbs at or near those wavelengths.", "Sunlight (AM1.5G) offers 4.9 mA/cm² above the band gap of 2.61 eV, of which a film 500 nm thick on a mirror, with no reflection at its front, absorbs 0.0. With only the radiative loss of a perfect absorber with that gap, a film's efficiency would be 0.1%.", "The remaining notes are on the crystal's structure and ground state.", "The lowest calculated mixture of competing phases rests on the fitted energy of W, with which that metal's compounds are usually off by 0.1 eV for each of its atoms, and seldom by over 0.3. Alloys and other metal-rich compounds of W are left out in r²SCAN+U, and one of them might lower the mixture.", "The magnetic order is undecided, since the lowest states are too close to rank with confidence.", "The gap depends on the order: in r²SCAN+U and on the same k-points, another state, with opposed spins and no net moment, has a gap that is 0.11 eV wider."]}, "run_times": {"this_property": ["HSE06 single point with band energies (20 atoms, 3×3×3 k-mesh, bands at 6 k-points, spin-polarised): 69 s on 16 vCPUs (Intel Xeon).", "PBEsol+U single point (20 atoms, 8 k-points, spin-polarised): 19 s on 4 vCPUs (Intel Xeon).", "HSE06 single point (20 atoms, 3×3×3 k-mesh, spin-polarised): 49 s on 16 vCPUs (Intel Xeon).", "r²SCAN+U single point with independent-particle optics (20 atoms, 96 k-points, 48-point k-mesh for the optics, 180 bands, k·p interpolation between the k-points, spin-polarised): 21 s on 16 vCPUs (AMD EPYC).", "r²SCAN+U single point with independent-particle optics (20 atoms, 96 k-points, 1 k-point for the optics, 49 empty bands, spin-polarised): 52 s on 16 vCPUs (Intel Xeon).", "Together these used 52 vCPU-minutes."]}}